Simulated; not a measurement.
{"step": "Ru(acac)2(CO)2* + O* → Ru(acac)(CO)2* + CH3C(O)2CHC(CH3)O*", "covered_by": "O*, 10 in the cell, or 5.9 a nm²", "abbreviations": {"acac": "acetylacetonate, C5H7O2"}, "face": "Ru(10-15)", "about": "Part of a network of reactions for the thermal atomic layer deposition of Ru on itself. The slab was cut from the crystal at rev-vdW-DF2's lattice (a = 2.711, c = 4.276 Å), and is 7.2 Å thick, with its lowest 50% of atoms held. It has narrow (0001) terraces, between steps of both close-packed sorts. In rev-vdW-DF2's tests of this slab with Cl, CO and an adatom, a finer k-mesh than the energies' moved an energy of adsorption by up to 0.01 eV (0.6%), a wider cell (where the site was the same) by 0.01 eV (0.6%), and more held layers by 0.13 eV (7.0%), where the percentages are of those energies' mean size.", "method": "Plane-wave PAW DFT in our DFT code. rev-vdW-DF2 made the structures and vibrations, from starts that learned potentials proposed, and r²SCAN+rVV10, optB88-vdW and RPBE are single points on those structures. optB88-vdW is close kin to rev-vdW-DF2, so their agreement shows little. RPBE has no dispersion, so it binds large fragments too weakly, to the slab and to each other. A star marks what is adsorbed. Energies are electronic, with no zero-point energy unless they say so. PET-MAD ran with D3 dispersion. The slab is Ru100, with its lowest 50 atoms held, in a cell of 1.69 nm² by 25 Å, with a dipole correction. Its k-mesh is 2×2 shifted for structures and 2×2 shifted for energies, which are extrapolated from a Gaussian smearing of 0.2 eV. Each energy had a search for lower electronic states. rev-vdW-DF2's also tested for a magnet, and the other methods have spin only where it found one. In a bond or a structure the slab's atoms are marked (s) and the layer's (l), and z is from the slab's highest atom under the layer alone. Atoms count as bonded within 1.22 times the sum of their covalent radii plus 0.1 Å, and hollows of different stacking aren't told apart. Wavenumbers are with the slab held still, so by the reduced mass the stretch of a bond to one of its atoms is too low, by up to about half where that atom is much the lighter. The layer is held still too, so the stretch of a heavy atom's bond to one of its light atoms can be several times too low. The layer's copies are spectators, and whatever the equation names is added to them. Every structure has that same count, which stay whole on the slab but are arranged anew, and its energy is taken against the layer alone, as its own search arranged it, which needn't be the lowest way. What is added can squeeze the spectators into the rest of a small cell, which can cost more than on a wide face at this coverage. Only a metal atom that is added, bare or in a complex, may bond to spectators, and not if one of its ligands is their like. Any other bond to one counts as another species, and so as another step. Whether such a layer would form, or last at a process's temperature, isn't tested here. Each reactant and product is at its lowest found, in a cell of its own with the whole layer. But Ru(acac)2(CO)2* was sought by landing the free molecule, so a lower form may lie behind a barrier. A path may pass through such a form, and the values still count from the given one.", "the_layer_alone_in_rev-vdW-DF2": {"copies_by_their_bonds": {"O to 3 Ru": 8, "O to 2 Ru": 2}}, "search": "The learned potential PET-MAD began 64 scans, tried tops in 272 further arrangements of the spectators, and refined the lowest. A further search put DFT's top on the clean face among the spectators. DFT tried only the lowest few paths, and a lower one may exist. Moves between sites, of the spectators too, are taken to be faster than the step.", "known_errors": ["Against 15 barriers of small molecules on Ru, Rh, Ir and NiAl, derived from measurements (three are those of functionals that match molecular beams, one of them RPBE), the mean absolute error was 0.41 eV (46% of the mean size) in rev-vdW-DF2, 0.50 (55%) in r²SCAN+rVV10, 0.35 (39%) in optB88-vdW and 0.16 (18%) in RPBE. On average rev-vdW-DF2 put the 7 from the gas 0.56 eV (77%) too low, the 5 splittings on the surface 0.29 eV (31%) too low and the 3 recombinations 0.28 eV (22%) too high. In rev-vdW-DF2, 29 differences between them of over 0.2 eV (0.87 on average) were 58% off, and 86% had the right sign. So rev-vdW-DF2 missed our pass mark (0.2 eV and 25%, with differences under 50% off and 85% right in sign). RPBE met it. Trends between faces are barely tested. No measured case had a halogen, a precursor or a large ligand, or was on Mo or a silicide.", "In all 26 whole reactions that were checked against tabulated enthalpies (of metal halides, carbonyls and RuO₄), all four methods put the way from the gaseous precursor to the film too far uphill, by a mean 1.6 to 1.9 eV a molecule (47% to 57% of the mean size). Their spread doesn't show this error, and how it's shared among the steps is unknown.", "That check is of clean faces. Among spectators only two values were checked, water's binding among O on Ru and CO's barrier to burning among O on Rh (with 0.44 of a layer, against the measured 0.5), and the mean absolute error was 0.18 eV (20% of the mean size) in rev-vdW-DF2, 0.33 (37%) in r²SCAN+rVV10, 0.18 (21%) in optB88-vdW and 0.27 (30%) in RPBE. These are too few for a pass.", "A lower arrangement may exist. A fragment that is no step's reactant has seldom had such a start.", "Of 161 random states and tops on covered faces, a search twice as long from another seed found one lower by over 0.1 eV for 29 (18%), by 1.12 eV at most, and only a higher one for 25. It found one for 1 of the 2 that had none.", "In 14 random cases with no spin in the narrower cells, VASP's r²SCAN+rVV10 gave the saddles' heights over their two ends within 0.008 eV of this program's on average (1.0% of their mean size), and 0.04 eV at worst."], "outcome": "The top is a saddle that was converged on DFT's forces, with a negative curvature along its mode. DFT relaxations from its two sides gave the structures before and after it. Those could stop at 0.05 eV/Å, so either may be a shelf and no true minimum. It's the highest point of a path of several stages, not all of which DFT followed. The reactants are still whole on both sides of this saddle, so it only changes how they're bound. A further search went on from there towards the products, and its top lies 0.94 eV lower in rev-vdW-DF2.", "rates": {"about": "By transition-state theory, at kT/h over the highest in free energy of the top and the two sides, with no tunnelling, diffusion or count of equivalent paths. Where two fragments meet, a constant is per site, and is to be multiplied by both coverages. The adsorbate's atoms vibrate harmonically on a rigid slab, with imaginary modes and those under 50 cm⁻¹ raised to that, which understates the entropy of what is loosely bound. They leave out the layer's own vibrations and the entropy of its arrangements. The products apart have no energy here, so no rise to them is counted.", "°C": [200, 300, 400]}, "in_rev-vdW-DF2": {"apart": {"Ru(acac)2(CO)2*": "Ru to 1 Ru; O to 1 Ru (×3); C to 2 Ru; C to 1 Ru", "O*": "O to 3 Ru"}, "along_the_path": {"before": {"eV_against_the_top_on_the_structures_mesh": -0.01, "parting_Ru1–O7_Å": 2.22, "forming_C10–O34_Å": 2.77, "bonded": "Ru to 1 Ru; C to 1 Ru (×6); O to 1 Ru (×4); O to 3 Ru"}, "top": {"eV_against_the_top_on_the_structures_mesh": 0.0, "parting_Ru1–O7_Å": 2.25, "forming_C10–O34_Å": 2.82, "bonded": "Ru to 1 Ru; C to 1 Ru (×6); O to 1 Ru (×4); O to 3 Ru"}, "after": {"eV_against_the_top_on_the_structures_mesh": -1.45, "parting_Ru1–O7_Å": 3.47, "forming_C10–O34_Å": 3.06, "bonded": "Ru to 3 Ru; C to 1 Ru (×6); O to 1 Ru (×4); O to 3 Ru"}}, "at_the_top": {"bonds_to_the_slab_Å": {"Ru1–Ru(s)": [3.06], "C6–Ru(s)": [2.47], "O7–Ru(s)": [2.2], "C8–Ru(s)": [2.19], "C10–Ru(s)": [2.52], "O15–Ru(s)": [2.07], "C22–Ru(s)": [2.22], "C24–Ru(s)": [2.1], "O29–Ru(s)": [2.1], "C30–Ru(s)": [2.0], "O31–Ru(s)": [2.18], "O34–Ru(s)": [2.0, 2.03, 2.04]}, "own_bonds_Å": {"C2–C6": 1.5, "Ru1–O7": 2.25, "C6–O7": 1.34, "C6–C8": 1.42, "C8–C10": 1.47, "C10–C11": 1.5, "Ru1–O15": 2.26, "C10–O15": 1.36, "C16–C20": 1.51, "Ru1–O21": 2.27, "C20–O21": 1.26, "C20–C22": 1.46, "C22–C24": 1.49, "C24–C25": 1.51, "Ru1–O29": 2.09, "C24–O29": 1.37, "Ru1–C30": 1.95, "C30–O31": 1.24, "Ru1–C32": 1.83, "C32–O33": 1.16}, "bader_charge_e": -1.8, "bader_charges_e": {"Ru1": 1.14, "C2": 0.02, "C6": 0.55, "O7": -1.06, "C8": -0.13, "C10": 0.5, "C11": 0.02, "O15": -1.06, "C16": 0.01, "C20": 0.83, "O21": -1.1, "C22": -0.18, "C24": 0.44, "C25": 0.02, "O29": -1.0, "C30": 0.57, "O31": -1.07, "C32": 1.0, "O33": -1.08, "O34": -0.81}, "work_function_eV": {"the_layer_alone": 5.87, "with_it": 5.02}, "wavenumbers_cm-1": "48 55 60 75 84 88 97 106 124 138 145 156 158 164 174 194 198 221 223 228 233 247 256 278 297 320 330 333 360 373 378 389 397 420 423 446 462 464 480 506 513 520 524 544 571 581 613 618 638 670 810 814 836 863 879 933 936 957 974 982 994 997 1002 1009 1089 1124 1175 1184 1206 1211 1285 1330 1334 1345 1350 1354 1399 1400 1407 1413 1414 1416 1420 1424 1438 1452 1507 1989 2907 2924 2939 2940 2987 2995 3001 3008 3022 3024 3037 3044 3060 3064", "to_the_nearest_spectators_Å": ["H4–O(l) 2.28", "H13–O(l) 2.31", "O31–O(l) 2.61"]}}, "notes": ["Some of the clean face's values are from a cell of another width.", "On the clean face, the reactants are still whole on both sides of the saddle, so it only changes how they're bound.", "The two faces' tops are bound in unlike ways, so their difference includes a change of path."], "doubts": ["Some of these results are doubtful; see the notes after them."], "notes_on_the_results": {"doubts": ["In rev-vdW-DF2 1 of 5 starts of Ru(acac)2(CO)2* on the clean face didn't stay as they were. The lowest of those became Ru(acac)2(CO)* + CO*, 0.40 eV below the given state, which may be short-lived.", "On a rigid slab the saddle has no imaginary mode, so its lowest one is left out of the rates."]}, "run_times": ["a search for a fragment's layers with the learned potential PET-MAD (140 atoms): 4,876 s on 16 vCPUs (AMD EPYC).", "anneals by molecular dynamics, and relaxations with a learned potential, and not DFT (110 atoms): 48 s on one shared H100.", "relaxations with a learned potential, and not DFT (110 atoms): 1 s on one shared H100.", "rev-vdW-DF2 relaxation of a slab in our DFT code, 5 runs (110 atoms): 116 to 189 s each on 16 vCPUs (AMD EPYC, Intel Xeon).", "rev-vdW-DF2 single point on a slab in our DFT code, with a search for lower electronic states, 4 runs (110 to 144 atoms): 81 to 2,664 s each on 16 vCPUs (AMD EPYC, Intel Xeon).", "a search for a fragment's poses with the learned potential PET-MAD (133 atoms): 3,093 s on 16 vCPUs (AMD EPYC).", "a search for a step's saddles with the learned potential PET-MAD, 4 runs (134 to 144 atoms): 1,334 to 9,656 s each on 16 vCPUs (AMD EPYC, Intel Xeon).", "a search for a fragment's poses among spectators with the learned potential PET-MAD (143 atoms): 1,763 s on 16 vCPUs (AMD EPYC).", "rev-vdW-DF2 search for a saddle and its ends in our DFT code, with the learned potential PET-MAD choosing the steps, 2 runs (144 atoms): 3,003 to 4,649 s each on 16 vCPUs (AMD EPYC, Intel Xeon).", "r²SCAN+rVV10 single point on a slab in our DFT code, with a search for lower electronic states, 2 runs (110 to 144 atoms): 335 to 762 s each on 16 vCPUs (AMD EPYC, Intel Xeon).", "optB88-vdW single point on a slab in our DFT code, with a search for lower electronic states, 2 runs (110 to 144 atoms): 96 to 214 s each on 16 vCPUs (AMD EPYC, Intel Xeon).", "RPBE single point on a slab in our DFT code, with a search for lower electronic states, 2 runs (110 to 144 atoms): 61 to 128 s each on 16 vCPUs (AMD EPYC, Intel Xeon).", "rev-vdW-DF2 force constants of an adsorbate by finite differences in our DFT code, 6 runs (144 atoms): 1,262 to 3,004 s each on 16 vCPUs (AMD EPYC, Intel Xeon)."]}